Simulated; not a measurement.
{"formula": "Sr4Nb2O9", "space_group": "P6_3/m", "property": "phonon spectrum", "method": {"name": "harmonic phonons by finite displacements in r²SCAN", "program": "Our DFT code for the forces and phonopy 4.13 for the interpolation, with our own scripts for the force constants and sums", "known_error": "In our tests of r²SCAN, 11 of 136 crystals with a measured structure had an imaginary mode, and in 7 crystals whose lowest mode was at 20i to 73i cm⁻¹, VASP's lay within 9 cm⁻¹ of it."}, "notes": ["The LO–TO splitting is from Born charges and ε∞ found by perturbation theory in our DFT code with r²SCAN.", "The zone's boundary is listed only where a wave doubles the cell.", "A negative frequency is an imaginary one.", "The remaining notes are on the crystal's structure and ground state.", "In a wide-gap oxide of Ti, V, Nb, Ta, Mo or W, the gap in r²SCAN is typically 0 to 15% below the measured edge of absorption, by our tests."], "caution": "Some of these results are doubtful; see the notes after them.", "values": {"has_imaginary_modes": true, "most_imaginary_frequency_cm-1": -29, "most_imaginary_at": "K", "highest_frequency_cm-1": 803, "optical_frequencies_at_gamma_cm-1": [48, 52, 52, 53, 53, 61, 61, 64, 69, 101, 104, 104, 109, 109, 118, 118, 121, 132, 138, 138, 138, 160, 162, 162, 169, 169, 174, 174, 175, 175, 185, 196, 196, 203, 203, 212, 213, 213, 214, 214, 215, 255, 263, 275, 279, 318, 318, 319, 319, 323, 328, 334, 334, 336, 344, 344, 365, 365, 370, 370, 376, 377, 382, 444, 444, 444, 444, 454, 454, 455, 455, 521, 530, 530, 605, 641, 641, 644, 644, 648, 648, 652, 652, 753, 794, 799, 803], "frequencies_at_zone_boundary_cm-1": {"M": [13, 22, 31, 45, 58, 66, 73, 82, 83, 87, 90, 94, 94, 98, 109, 112, 113, 117, 117, 122, 124, 127, 142, 147, 148, 153, 155, 157, 160, 165, 167, 170, 179, 182, 195, 196, 201, 204, 207, 215, 216, 223, 228, 229, 243, 257, 259, 260, 301, 304, 330, 332, 333, 333, 337, 340, 356, 356, 360, 360, 368, 372, 375, 377, 420, 420, 450, 451, 452, 452, 455, 455, 477, 482, 494, 495, 497, 500, 653, 654, 658, 660, 676, 699, 739, 751, 766, 769, 786, 793], "L": [20, 20, 40, 40, 66, 66, 70, 70, 85, 85, 91, 91, 95, 95, 111, 111, 117, 117, 123, 123, 127, 127, 144, 144, 149, 149, 154, 154, 163, 163, 170, 170, 176, 176, 197, 197, 206, 206, 210, 210, 217, 217, 229, 229, 253, 253, 258, 258, 302, 302, 332, 332, 332, 332, 341, 341, 352, 352, 361, 361, 370, 370, 376, 376, 420, 420, 451, 451, 452, 452, 455, 455, 479, 479, 494, 494, 498, 498, 653, 653, 659, 659, 686, 686, 748, 748, 766, 766, 790, 790], "A": [30, 30, 30, 30, 47, 47, 61, 61, 61, 61, 69, 69, 106, 106, 106, 106, 108, 108, 127, 127, 127, 127, 136, 136, 167, 167, 167, 167, 174, 174, 174, 174, 186, 186, 200, 200, 200, 200, 214, 214, 214, 214, 215, 215, 267, 267, 272, 272, 318, 318, 318, 318, 325, 325, 338, 338, 338, 338, 368, 368, 368, 368, 376, 376, 386, 386, 444, 444, 444, 444, 454, 454, 454, 454, 530, 530, 605, 605, 642, 642, 642, 642, 650, 650, 650, 650, 791, 791, 802, 802]}, "dispersion_cm-1": {"(ζ, 0, 0)": {"ζ = 0": [0, 0, 0, 48, 52, 52, 53, 53, 61, 61, 64, 69, 101, 104, 109, 109, 118, 118, 119, 121, 132, 138, 138, 145, 159, 162, 162, 169, 169, 174, 174, 175, 177, 185, 196, 196, 203, 203, 212, 213, 214, 214, 215, 252, 255, 263, 275, 279, 318, 318, 319, 323, 328, 334, 334, 336, 340, 344, 344, 365, 370, 370, 376, 377, 382, 415, 444, 445, 445, 449, 454, 454, 455, 455, 521, 530, 530, 605, 641, 641, 644, 648, 648, 652, 652, 753, 774, 794, 799, 803], "ζ = 1/4*": [31, 40, 44, 48, 49, 60, 61, 66, 75, 87, 89, 90, 99, 102, 104, 106, 112, 115, 121, 127, 131, 136, 140, 143, 145, 152, 153, 160, 162, 164, 167, 169, 175, 175, 195, 201, 203, 203, 211, 217, 218, 222, 231, 241, 249, 262, 264, 267, 310, 313, 324, 325, 332, 333, 337, 342, 346, 349, 352, 359, 368, 368, 370, 376, 422, 427, 440, 441, 452, 453, 455, 459, 461, 466, 503, 517, 518, 521, 646, 651, 651, 655, 665, 680, 712, 752, 771, 782, 791, 798], "ζ = 1/2": [13, 22, 31, 45, 58, 66, 73, 82, 83, 87, 90, 94, 94, 98, 109, 112, 113, 117, 117, 122, 124, 127, 142, 147, 148, 153, 155, 157, 160, 165, 167, 170, 179, 182, 195, 196, 201, 204, 207, 215, 216, 223, 228, 229, 243, 257, 259, 260, 301, 304, 330, 332, 333, 333, 337, 340, 356, 356, 360, 360, 368, 372, 375, 377, 420, 420, 450, 451, 452, 452, 455, 455, 477, 482, 494, 495, 497, 500, 653, 654, 658, 660, 676, 699, 739, 751, 766, 769, 786, 793]}, "(ζ, ζ, 0)": {"ζ = 0": [0, 0, 0, 48, 52, 52, 53, 53, 61, 61, 64, 69, 101, 104, 109, 109, 118, 118, 119, 121, 132, 138, 138, 145, 159, 162, 162, 169, 169, 174, 174, 175, 177, 185, 196, 196, 203, 203, 212, 213, 214, 214, 215, 252, 255, 263, 275, 279, 318, 318, 319, 323, 328, 334, 334, 336, 340, 344, 344, 365, 370, 370, 376, 377, 382, 415, 444, 445, 445, 449, 454, 454, 455, 455, 521, 530, 530, 605, 641, 641, 644, 648, 648, 652, 652, 753, 774, 794, 799, 803], "ζ = 1/3": [-29, -17, 48, 48, 70, 70, 77, 80, 83, 83, 88, 90, 92, 92, 107, 107, 112, 112, 123, 130, 130, 132, 132, 136, 144, 144, 156, 156, 173, 178, 178, 178, 182, 187, 189, 189, 202, 202, 211, 213, 213, 216, 226, 238, 248, 248, 264, 264, 305, 305, 334, 335, 335, 341, 342, 342, 348, 348, 356, 356, 371, 371, 382, 384, 403, 403, 453, 456, 456, 457, 457, 458, 481, 481, 485, 485, 490, 490, 664, 664, 669, 679, 679, 683, 750, 752, 752, 765, 786, 786], "ζ = 1/2": [13, 22, 31, 45, 58, 66, 73, 82, 83, 87, 90, 94, 94, 98, 109, 112, 113, 117, 117, 122, 124, 127, 142, 147, 148, 153, 155, 157, 160, 165, 167, 170, 179, 182, 195, 196, 201, 204, 207, 215, 216, 223, 228, 229, 243, 257, 259, 260, 301, 304, 330, 332, 333, 333, 337, 340, 356, 356, 360, 360, 368, 372, 375, 377, 420, 420, 450, 451, 452, 452, 455, 455, 477, 482, 494, 495, 497, 500, 653, 654, 658, 660, 676, 699, 739, 751, 766, 769, 786, 793]}, "(0, 0, ζ)": {"ζ = 0": [0, 0, 0, 52, 52, 53, 53, 61, 61, 64, 69, 69, 104, 104, 106, 109, 109, 118, 118, 121, 132, 138, 138, 138, 159, 162, 162, 169, 169, 174, 174, 175, 175, 196, 196, 203, 203, 209, 212, 213, 213, 214, 214, 215, 260, 263, 275, 279, 318, 318, 319, 319, 323, 328, 334, 334, 344, 344, 365, 365, 370, 370, 376, 377, 382, 389, 444, 444, 445, 445, 454, 454, 455, 455, 530, 530, 605, 605, 641, 641, 644, 644, 648, 648, 652, 652, 789, 794, 799, 803], "ζ = 1/4*": [15, 15, 25, 42, 42, 58, 58, 60, 61, 61, 69, 69, 105, 105, 106, 108, 108, 115, 121, 121, 133, 135, 135, 138, 164, 164, 169, 169, 169, 174, 174, 175, 175, 197, 197, 201, 202, 202, 213, 214, 214, 214, 214, 216, 262, 266, 273, 277, 318, 318, 319, 319, 323, 327, 335, 335, 342, 342, 366, 366, 370, 370, 376, 376, 384, 389, 444, 444, 444, 444, 454, 454, 455, 455, 530, 530, 605, 605, 641, 641, 643, 643, 649, 649, 651, 651, 790, 793, 800, 803], "ζ = 1/2": [30, 30, 30, 30, 47, 47, 61, 61, 61, 61, 69, 69, 106, 106, 106, 106, 108, 108, 127, 127, 127, 127, 136, 136, 167, 167, 167, 167, 174, 174, 174, 174, 186, 186, 200, 200, 200, 200, 214, 214, 214, 214, 215, 215, 267, 267, 272, 272, 318, 318, 318, 318, 325, 325, 338, 338, 338, 338, 368, 368, 368, 368, 376, 376, 386, 386, 444, 444, 444, 444, 454, 454, 454, 454, 530, 530, 605, 605, 642, 642, 642, 642, 650, 650, 650, 650, 791, 791, 802, 802]}}, "density_of_states": {"bin_width_cm-1": 50, "percent_of_modes": [4, 11, 14, 12, 9, 4, 10, 8, 4, 9, 2, 0, 1, 6, 2, 5, 0], "percent_imaginary": 0.6}, "mean_frequency_cm-1": null, "zero_point_energy_meV_per_atom": null, "vibrational_entropy_J_per_K_mol_atoms": null, "isochoric_heat_capacity_J_per_K_mol_atoms": null}, "structure": {"cell": {"a": 5.884, "c": 15.692}, "sites": [["Sr", "2a", 0, 0, 0.25], ["Sr", "2b", 0, 0, 0], ["Sr", "4f", "1/3", "2/3", 0.139], ["Nb", "4f", "1/3", "2/3", 0.6542], ["O", "6h", 0.448, 0.0375, 0.25], ["O", "12i", 0.0826, 0.3502, 0.6031]], "relaxed_in": "r²SCAN", "starting_structure": "a calculated one from the Alexandria database"}, "ground_state": {"method": "r²SCAN", "program": "our DFT code", "energy_above_hull_meV_per_atom": 0, "magnetic_order": "none"}, "notes_on_the_results": {"notes": ["The force constants are from frozen waves at 4 distinct wavevectors, on a superlattice that is at least 11 Å across. One more wave was calculated, where the interpolation was imaginary.", "There are imaginary modes at 1 of the 5 wavevectors that were calculated. The lowest calculated mode is 29i cm⁻¹ at K. It has 73% of its kinetic energy on Sr and 20% on O. Sr moves furthest. So the crystal would distort at 0 K, unless zero-point motion prevents it. Heat can make such a structure stable, which harmonic phonons can't show.", "The optical frequencies at Γ are without the shift of the longitudinal modes, which takes none above the highest.", "The sums over the modes don't count as values, since they need every mode to be real. With every imaginary mode, which is 0.6% of all, taken as a real one of the same size, the sums over the zone give a mean frequency of 306 cm⁻¹, a zero-point energy of 57.0 meV per atom, and at 298 K an entropy of 24.8 and a heat capacity of 20.2 J/(K·mol of atoms). The lowest gap in the spectrum runs from 279 to 301 cm⁻¹.", "The dispersion's lines are in the reciprocal axes of the conventional cell, and run from Γ up to the wave that doubles the primitive cell. A point with * is interpolated, which is least sure for the lowest branches, and can make a real mode imaginary. At ζ = 0 the longitudinal modes have their shift for that direction. A mode with * that lies below the lowest calculated one may be the interpolation's own error. Here the interpolation may well make the lowest modes too soft."]}, "run_times": {"this_property": ["Our DFT code, r²SCAN single point, 2 runs (30 atoms): 19 s (32 k-points) and 28 s (54 k-points) on 4 vCPUs (AMD EPYC).", "Our DFT code, r²SCAN single point, 93 runs: from 14 s (30 atoms, 32 k-points) to 98 s (90 atoms, 18 k-points) on 16 vCPUs (AMD EPYC), summing to 57 min.", "Our DFT code, r²SCAN DFPT permittivity and Born charges with their ground state (30 atoms, 32 k-points, further k-points of its own for the field's response): 32 s on 16 vCPUs (AMD EPYC).", "phonopy, phonon spectrum and thermal properties from given force constants (30 atoms): 8 s on 4 vCPUs (AMD EPYC).", "phonopy, phonon density of states from given force constants (30 atoms): 4 s on 4 vCPUs (AMD EPYC).", "phonopy, phonon dispersion from given force constants (30 atoms): 2 s on 4 vCPUs (AMD EPYC).", "Together these used 15 vCPU-hours."]}}